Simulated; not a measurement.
{"formula": "SnGe3Te4", "space_group": "Pmn2_1", "property": "quasiparticle band gap", "method": {"name": "G₀W₀ from r²SCAN, without phonons or spin–orbit coupling, but for the values that name the coupling", "program": "dft", "known_error": "In our tests on 16 semiconductors with heavy atoms, none an oxide, G₀W₀ from r²SCAN missed the measured band gap by 0.2 eV on average without spin–orbit coupling, and by 0.13 with it."}, "notes": ["For the gap with spin–orbit coupling, each band edge is moved as the coupling moves it in r²SCAN.", "The DFT code gives the quasiparticle levels, and our own scripts extrapolate them in plane waves and k-points and interpolate them onto a denser mesh of k-points.", "Coordinates of k are in the reciprocal axes of the conventional cell."], "structure": {"cell": {"a": 12.126, "b": 6.128, "c": 6.145}, "sites": [["Sn", "2a", 0, 0.2387, 0], ["Ge", "2a", 0, 0.7777, 0.4872], ["Ge", "4b", 0.2495, 0.2838, 0.4846], ["Te", "2a", 0, 0.2435, 0.5167], ["Te", "2a", 0, 0.7458, 0.033], ["Te", "4b", 0.2435, 0.7411, 0.5326]], "relaxed_in": "r²SCAN+rVV10", "starting_structure": "a calculated one from the Alexandria database"}, "values": {"band_gap_eV": 0.83, "gap_type": "direct", "valence_top_at": "near k = (0, 0.5, 0.45)", "conduction_bottom_at": "near k = (0, 0.5, 0.45)", "least_direct_gap_eV": 0.83, "numerical_error_eV": 0.07, "quasiparticle_weight_at_valence_top": 0.75, "quasiparticle_weight_at_conduction_bottom": 0.75, "gap_between_the_same_states_in_r²SCAN_eV": 0.57, "gap_between_the_same_states_with_bare_exchange_eV": 4.1, "band_gap_with_spin_orbit_eV": 0.76, "valence_top_with_spin_orbit_at": "near k = (0.06, 0.5, 0.47)", "conduction_bottom_with_spin_orbit_at": "near k = (0.06, 0.5, 0.47)", "least_direct_gap_with_spin_orbit_eV": 0.76}, "ground_state": {"method": "r²SCAN+rVV10", "program": "dft", "energy_above_hull_meV_per_atom": 41, "band_gap_eV": 0.56, "band_gap_with_spin_orbit_eV": 0.49, "magnetic_order": "none"}, "notes_on_the_results": {"notes": ["G₀W₀ starts from r²SCAN without rVV10, whose gap on this structure is 0.57 eV.", "On 18 k-points, with the screening and the empty bands cut off at 100 eV, G₀W₀'s gap is an unconverged 0.68 eV. Extrapolating the mesh, from 8 and 18 points, changes that by +0.04 eV. Extrapolating the basis, by runs with harder PAW files and cutoffs of up to 260 eV on a coarser mesh, and by a remainder that is fitted to higher cutoffs in small cells, changes it by +0.11 eV. The numerical error is about ±0.07 eV, mostly from the basis."]}, "run_times": {"this_property": ["G₀W₀@r²SCAN quasiparticle energies with their ground state, 3 runs (16 atoms): from 41 s (2 k-points, 2,325 bands, 165 eV screening cutoff) to 2.0 min (18 k-points, 1,157 bands, 100 eV screening cutoff) on 16 vCPUs (Intel Xeon), summing to 3.4 min.", "G₀W₀@r²SCAN quasiparticle energies with their ground state, 2 runs (16 atoms, 2 k-points): 47 s (1,157 bands, 100 eV screening cutoff) and 2.4 min (1,244 bands, 105 eV screening cutoff) on 4 vCPUs (Intel Xeon).", "G₀W₀@r²SCAN quasiparticle energies with their ground state (16 atoms, 2 k-points, 4,475 bands, 260 eV screening cutoff): 1.8 min on 60 vCPUs (Intel Xeon).", "r²SCAN+rVV10 single point with band energies, 2 runs (16 atoms, 48 k-points): 26 s (bands at 4 k-points) and 53 s (bands at 7 k-points) on 4 vCPUs (Intel Xeon).", "r²SCAN single point, 2 runs (16 atoms): 14 s (18 k-points) and 39 s (100 k-points) on 4 vCPUs (AMD EPYC).", "r²SCAN single point with band energies, 4 runs (16 atoms, 48 k-points): from 17 s (bands at 26 k-points) to 39 s (bands at 65 k-points) on 16 vCPUs, summing to 1.8 min.", "r²SCAN single point with band energies (16 atoms, 48 k-points, bands at 7 k-points): 32 s on 4 vCPUs (AMD EPYC).", "r²SCAN+SOC single point with band energies (16 atoms, 36 k-points, with a search for the band edges over many further k-points): 65 s on 16 vCPUs (Intel Xeon).", "r²SCAN single point with band energies (16 atoms, 48 k-points, bands at 4 k-points): 19 s on 4 vCPUs (Intel Xeon).", "Together these used 3.9 vCPU-hours."]}}